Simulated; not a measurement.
{"material": "amorphous SiO₂/largely crystalline HfO₂ with an oxide layer of Al", "family": "dipole layers between amorphous silica and largely crystalline hafnia", "design": {"dopant": "Al", "codopant": null, "share": 50}, "added_cations_1e14_per_cm2": {"Al": 7.26}, "method": "Learned potentials made this structure. NEP89 quenched the two films, and PET-MAD relaxed them, and then, with every mass set to 25 u, melted the middle of the stack at 5000 K, held it at 3200 K for 4.5 ps, cooled it to 1400 K in 9 ps and then to 100 K, and relaxed it. r²SCAN at 500 eV (PAW, Γ point, dipole correction) then relaxed it for up to 12 steps, towards 0.12 eV/Å. Atoms tagged 0 stayed where the potentials put them, and those tagged 2 moved as one body. The undoped stacks' and crystalline oxides' values were calculated beforehand in the DFT code, with the same PAW files. A threshold shift is the vacuum step of a blank, which is the same stack with a layer of HfO₂, less this stack's.", "check_against_measurements": "This method missed its check: for six elements, differences between mean shifts were 0.32 V off, where 0.25 was allowed and predicting no change gives 0.44. That supports a large change's direction, and not its size. The other quantities are unchecked. Measured with Al alone, in other stacks: +40 mV for each 10¹⁴/cm² (Suarez-Segovia et al., IEEE Electron Device Letters), and +0.12 V for 0.56 nm of its oxide (Zheng et al., IEEE Transactions on Electron Devices, 2022).", "limits": "There is no silicon channel, gate metal or fixed charge, and the layer was put at the interface by hand. The potentials have no explicit long-range electrostatics. PET-MAD's energies favour large dipoles more than r²SCAN's do, so it probably exaggerates differences between layers. The slab's free faces can set its gap. The melt's height is fixed by an assumed volume for each oxide, which the added thickness mostly repeats.", "note": "This is one small glass. Its step scatters from glass to glass by 0.6 to 1.2 V, depending on the layer, so only the mean of many is a prediction. A state's shares are as the DFT code divides it among the atoms, and another division would give other shares.", "zero_of_the_shifts": "The blank only adds HfO₂ to HfO₂, which should shift nothing, yet its vacuum step lies 0.26 ± 0.05 V from that of the stack with no layer, for an unknown cause. So the zero of these shifts is unsure by about that much, and those from the blank were mostly more negative than the measured ones.", "threshold_shift_of_all_cells_V": {"mean": 0.183, "standard_error": 0.08, "cells": 128, "mean_from_the_stack_with_no_layer": 0.448}, "r2SCAN": {"vacuum_step_hafnia_less_silica_eV": -1.474, "slab_gap_eV": 3.699, "highest_filled_state_shares": {"Si": 0.01, "O": 0.94, "Hf": 0.02, "Al": 0.03}, "lowest_empty_state_shares": {"Si": 0.0, "O": 0.4, "Hf": 0.59, "Al": 0.0}, "threshold_shift_V": -0.005, "largest_force_left_eV_per_angstrom": 0.07, "dopants": {"Al": {"effective_coordination_number": 3.87, "oxygen_bond_angstrom": 1.789, "share_of_its_oxygens_on_Si": 0.41, "share_of_its_oxygens_on_Hf": 0.36}}, "Si_O_Si_bridges": 43, "oxygens_on_one_Si": 10, "O_O_bonds": 0}, "structure_from_the_learned_potentials": {"cell_angstrom": [10.5, 10.5, 28.0], "elements": "Si O Si O O O O O O Si O O Si O O O Si O O O Si O O O Si O O O O O Si O Si Si Si Si Si Si O O O O O Si Si O O O Si O O Si O Si Si O O Si O Si O O O O Si O O O O O Si O O Hf O O O O O O O O Hf Hf O Hf O O Hf O O O O O O O O O Hf Hf Hf Hf Hf Hf Hf O Hf O O O O O Hf Hf Hf Hf O O O Hf O O O Hf O O O Hf O O O O O Hf Hf O O O O Hf O Hf O O O Al O Al O O Al Al O O O O Al O O Al Al O Al O", "tags": "00101001100001000111111100000101000011100011011011010110011001000110111021122122111211212121211222121211122111121121221122221122221212211212122111111111111111111111", "positions_angstrom": [[4.132, 8.754, 5.709], [2.688, 8.373, 5.007], [7.202, 0.053, 12.741], [7.721, 10.191, 6.07], [9.713, 7.987, 12.229], [3.812, 10.216, 6.317], [1.936, 1.716, 5.827], [4.129, 3.02, 9.931], [3.999, 8.894, 12.117], [5.612, 3.394, 6.421], [0.353, 2.418, 7.917], [10.269, 0.332, 6.423], [8.254, 7.881, 8.244], [9.215, 2.801, 10.121], [8.756, 3.938, 7.679], [3.432, 5.638, 8.127], [9.342, 2.672, 8.51], [2.012, 1.971, 10.698], [1.502, 8.069, 11.53], [6.642, 2.34, 10.21], [3.144, 7.758, 11.373], [5.99, 4.886, 10.356], [7.67, 3.863, 12.041], [1.327, 6.164, 9.568], [0.407, 1.832, 6.379], [3.043, 1.366, 8.097], [9.001, 9.326, 8.227], [4.945, 4.82, 5.997], [0.233, 7.231, 5.328], [7.457, 9.156, 11.943], [9.237, 6.753, 5.767], [3.42, 7.789, 9.776], [8.638, 3.799, 6.052], [2.546, 6.866, 8.752], [3.883, 5.871, 6.572], [1.753, 7.31, 5.854], [0.628, 8.363, 12.961], [8.488, 10.207, 15.512], [3.996, 0.392, 10.37], [9.83, 2.774, 5.552], [2.514, 5.866, 5.677], [5.71, 3.415, 8.025], [0.772, 2.055, 13.036], [2.154, 2.252, 12.311], [7.04, 8.724, 5.851], [5.587, 5.422, 12.951], [7.315, 10.435, 14.358], [8.46, 1.379, 8.033], [5.638, 3.476, 9.625], [8.121, 1.226, 12.084], [4.424, 7.41, 6.597], [8.272, 7.841, 11.464], [5.634, 8.903, 5.047], [6.685, 5.153, 11.842], [7.954, 2.546, 11.153], [9.16, 6.843, 7.39], [8.917, 5.226, 5.339], [3.259, 1.691, 9.679], [8.233, 7.623, 9.837], [3.354, 1.25, 6.528], [6.888, 8.104, 7.372], [0.925, 9.813, 13.494], [7.098, 3.296, 5.755], [4.581, 2.198, 6.017], [8.854, 0.055, 7.183], [8.853, 6.314, 14.507], [5.415, 10.248, 17.018], [1.863, 7.658, 7.474], [7.634, 6.455, 11.905], [2.971, 6.221, 11.915], [4.226, 0.006, 11.914], [8.114, 7.74, 5.104], [9.108, 1.49, 22.939], [6.61, 1.421, 17.718], [7.993, 3.062, 17.372], [6.299, 1.488, 22.989], [9.109, 4.992, 22.936], [5.294, 8.43, 19.152], [1.369, 3.239, 21.177], [3.865, 8.489, 22.94], [5.459, 3.041, 17.328], [10.388, 5.096, 18.424], [1.528, 8.583, 17.773], [10.404, 10.237, 22.565], [0.599, 5.269, 12.577], [4.049, 3.285, 18.813], [3.86, 1.495, 22.935], [8.007, 4.925, 19.332], [7.737, 1.49, 21.466], [2.713, 3.221, 17.316], [3.9, 6.738, 20.98], [0.221, 3.001, 16.99], [9.115, 8.491, 22.939], [7.886, 6.527, 17.228], [2.734, 5.1, 19.074], [3.856, 4.992, 22.94], [6.298, 4.988, 22.99], [3.894, 3.246, 20.98], [6.777, 4.708, 17.424], [5.154, 6.739, 22.566], [0.072, 2.386, 14.866], [2.488, 4.99, 21.464], [9.403, 3.213, 18.782], [9.013, 6.773, 18.882], [4.201, 6.844, 18.887], [6.62, 3.24, 21.176], [10.406, 6.739, 22.561], [7.954, 1.378, 19.316], [5.269, 1.373, 19.189], [9.602, 0.744, 15.084], [8.111, 0.148, 17.075], [9.146, 3.238, 20.982], [1.408, 4.766, 17.143], [1.558, 1.382, 17.626], [7.736, 4.99, 21.465], [4.288, 10.122, 18.922], [9.148, 10.238, 20.982], [1.05, 4.99, 22.987], [9.262, 3.636, 14.317], [9.29, 10.19, 18.817], [1.049, 1.488, 22.993], [6.306, 8.491, 22.991], [6.623, 10.238, 21.174], [5.149, 3.24, 22.563], [2.796, 10.2, 17.583], [8.06, 8.551, 19.343], [6.624, 6.741, 21.179], [5.156, 10.238, 22.564], [1.373, 10.24, 21.177], [3.899, 10.236, 20.983], [0.311, 10.159, 17.405], [9.149, 6.741, 20.979], [2.883, 3.58, 12.817], [2.492, 8.49, 21.466], [2.485, 1.49, 21.466], [1.852, 1.233, 15.526], [2.743, 1.612, 19.324], [1.375, 6.741, 21.172], [6.002, 7.722, 15.135], [10.4, 3.238, 22.566], [10.485, 1.499, 19.043], [7.741, 8.49, 21.467], [1.056, 8.488, 22.989], [2.702, 8.364, 19.373], [3.294, 9.108, 15.008], [4.866, 8.847, 16.033], [3.867, 7.615, 16.941], [2.587, 7.377, 15.291], [1.149, 4.66, 15.008], [8.772, 8.663, 15.654], [5.31, 6.071, 14.522], [7.829, 7.195, 15.545], [1.491, 6.864, 16.67], [6.215, 5.186, 15.669], [1.277, 7.341, 14.038], [10.47, 8.195, 18.898], [10.0, 5.166, 14.053], [3.102, 0.828, 12.861], [3.516, 6.028, 14.608], [1.235, 6.149, 11.255], [2.267, 10.495, 14.377], [5.291, 5.156, 18.736], [2.314, 5.096, 13.533], [5.643, 0.425, 12.488]]}, "structure_after_r2SCAN": {"cell_angstrom": [10.5, 10.5, 28.0], "elements": "Si O Si O O O O O O Si O O Si O O O Si O O O Si O O O Si O O O O O Si O Si Si Si Si Si Si O O O O O Si Si O O O Si O O Si O Si Si O O Si O Si O O O O Si O O O O O Si O O Hf O O O O O O O O Hf Hf O Hf O O Hf O O O O O O O O O Hf Hf Hf Hf Hf Hf Hf O Hf O O O O O Hf Hf Hf Hf O O O Hf O O O Hf O O O Hf O O O O O Hf Hf O O O O Hf O Hf O O O Al O Al O O Al Al O O O O Al O O Al Al O Al O", "tags": "00101001100001000111111100000101000011100011011011010110011001000110111021122122111211212121211222121211122111121121221122221122221212211212122111111111111111111111", "positions_angstrom": [[4.132, 8.754, 5.709], [2.688, 8.373, 5.007], [7.106, 0.148, 12.617], [7.721, 10.191, 6.07], [9.536, 7.81, 12.191], [3.812, 10.216, 6.317], [1.936, 1.716, 5.827], [4.098, 2.96, 9.954], [3.918, 8.798, 12.106], [5.612, 3.394, 6.421], [0.353, 2.418, 7.917], [10.269, 0.332, 6.423], [8.254, 7.881, 8.244], [9.232, 2.795, 10.12], [8.756, 3.938, 7.679], [3.432, 5.638, 8.127], [9.342, 2.672, 8.51], [1.931, 1.865, 10.617], [1.381, 7.948, 11.513], [6.629, 2.454, 10.241], [3.04, 7.67, 11.366], [5.87, 4.97, 10.235], [7.78, 4.187, 11.811], [1.308, 6.124, 9.504], [0.407, 1.832, 6.379], [3.043, 1.366, 8.097], [9.001, 9.326, 8.227], [4.945, 4.82, 5.997], [0.233, 7.231, 5.328], [7.542, 9.385, 11.693], [9.237, 6.753, 5.767], [3.375, 7.795, 9.786], [8.638, 3.799, 6.052], [2.546, 6.866, 8.752], [3.883, 5.871, 6.572], [1.753, 7.31, 5.854], [0.448, 8.193, 12.907], [8.266, 9.983, 15.342], [3.916, 0.296, 10.313], [9.83, 2.774, 5.552], [2.514, 5.866, 5.677], [5.71, 3.415, 8.025], [0.586, 1.857, 12.876], [2.005, 2.063, 12.235], [7.04, 8.724, 5.851], [5.419, 5.155, 12.823], [7.113, 10.307, 14.208], [8.46, 1.379, 8.033], [5.572, 3.505, 9.609], [7.98, 1.444, 12.174], [4.424, 7.41, 6.597], [8.116, 7.904, 11.395], [5.634, 8.903, 5.047], [6.537, 5.263, 11.716], [7.949, 2.708, 11.148], [9.16, 6.843, 7.39], [8.917, 5.226, 5.339], [3.229, 1.64, 9.667], [8.22, 7.539, 9.809], [3.354, 1.25, 6.528], [6.888, 8.104, 7.372], [0.724, 9.65, 13.424], [7.098, 3.296, 5.755], [4.581, 2.198, 6.017], [8.854, 0.055, 7.183], [8.576, 6.038, 14.287], [5.098, 9.924, 16.851], [1.863, 7.658, 7.474], [7.094, 6.776, 11.879], [2.885, 6.12, 11.837], [4.124, -0.098, 11.853], [8.114, 7.74, 5.104], [8.706, 1.166, 22.722], [6.253, 1.107, 17.513], [7.648, 2.75, 17.156], [5.898, 1.164, 22.772], [8.707, 4.668, 22.719], [4.916, 8.107, 18.987], [0.968, 2.915, 20.96], [3.463, 8.165, 22.723], [5.117, 2.722, 17.143], [10.02, 4.804, 18.274], [1.126, 8.29, 17.59], [10.002, 9.913, 22.348], [0.475, 5.096, 12.448], [3.713, 2.954, 18.609], [3.458, 1.171, 22.718], [7.617, 4.619, 19.114], [7.335, 1.166, 21.249], [2.382, 2.924, 17.141], [3.499, 6.414, 20.763], [-0.104, 2.732, 16.837], [8.713, 8.167, 22.722], [7.572, 6.218, 16.978], [2.341, 4.798, 18.878], [3.455, 4.668, 22.723], [5.896, 4.664, 22.773], [3.492, 2.922, 20.763], [6.419, 4.389, 17.228], [4.752, 6.415, 22.348], [-0.151, 2.172, 14.695], [2.086, 4.666, 21.247], [9.037, 2.908, 18.575], [8.628, 6.458, 18.676], [3.833, 6.531, 18.681], [6.218, 2.916, 20.959], [10.004, 6.415, 22.344], [7.565, 1.059, 19.112], [4.889, 1.061, 18.978], [9.398, 0.524, 14.988], [7.784, -0.154, 16.884], [8.744, 2.914, 20.765], [1.088, 4.488, 17.05], [1.193, 1.08, 17.45], [7.334, 4.666, 21.248], [3.917, 9.802, 18.716], [8.746, 9.914, 20.764], [0.648, 4.666, 22.77], [9.031, 3.378, 14.078], [8.91, 9.88, 18.626], [0.647, 1.164, 22.776], [5.904, 8.167, 22.774], [6.221, 9.914, 20.956], [4.747, 2.916, 22.346], [2.424, 9.878, 17.38], [7.669, 8.233, 19.118], [6.222, 6.417, 20.962], [4.754, 9.914, 22.347], [0.971, 9.916, 20.96], [3.497, 9.912, 20.766], [-0.065, 9.87, 17.231], [8.747, 6.417, 20.762], [2.728, 3.373, 12.776], [2.09, 8.166, 21.249], [2.084, 1.166, 21.249], [1.618, 1.006, 15.388], [2.369, 1.279, 19.123], [0.974, 6.417, 20.954], [5.776, 7.426, 14.956], [9.998, 2.914, 22.349], [10.099, 1.199, 18.861], [7.339, 8.166, 21.25], [0.654, 8.164, 22.772], [2.322, 8.044, 19.153], [3.092, 8.855, 14.844], [4.631, 8.537, 15.842], [3.629, 7.301, 16.719], [2.381, 7.118, 15.196], [0.873, 4.383, 14.869], [8.531, 8.425, 15.402], [5.044, 5.795, 14.358], [7.593, 6.954, 15.324], [1.24, 6.56, 16.548], [5.809, 4.823, 15.508], [1.038, 7.158, 13.995], [10.079, 7.885, 18.701], [9.752, 4.919, 13.841], [2.944, 0.653, 12.79], [3.26, 5.77, 14.474], [1.174, 6.022, 11.179], [2.099, 10.274, 14.273], [4.908, 4.835, 18.533], [2.072, 4.829, 13.479], [5.527, 0.417, 12.369]]}, "run_times": ["melt and quench of 2 cells with the learned potential PET-MAD, 64 runs (164 atoms): 2,243 to 5,578 s each on 4 vCPUs (AMD EPYC, Intel Xeon).", "r²SCAN relaxation, 128 runs (164 atoms): 92 to 671 s each on 16 vCPUs (AMD EPYC, Intel Xeon).", "HSE06 single point, 4 runs (164 atoms): 344 to 856 s each on 16 vCPUs (AMD EPYC, Intel Xeon)."]}